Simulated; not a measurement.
{"formula": "SrMg3Au3", "space_group": "P6_3/m", "property": "orbital make-up of the electronic states", "method": {"name": "r²SCAN, with Löwdin's projections of the states", "program": "our DFT code", "known_error": "In our tests on 61 crystals, our DFT code and VASP agreed within 0.05 eV on a centre and 1 point on a share nine times in ten, but another choice of orbitals often changes a share by 10 to 60% of itself, and typically moves a centre by 0.1 eV, or by 0.3 for an early metal's d and 0.7 for a metal's p."}, "notes": ["Our DFT code projects the states on free atoms' orbitals, made orthogonal by Löwdin's method, and our own script averages over energy, so counts and shares are approximate.", "A shell's centre is the mean energy of the middle 80% of its filled states, over all its element's atoms, and its marks are the means around their 10% and 90% points. Its count includes its share of the bonds, so a formally empty shell has one too.", "Energies are from the Fermi level, and states are counted down to −12 eV. A shell may have gaps between its marks, so its centre is a mean and needn't be a level. Weight in a distant band can pull a mark far out, and the centre too.", "Densities of states are of both spins, and are converged to about 5%, except beside narrow peaks and in dips. Those at the Fermi level are averaged over about 0.1 eV, so beside a steep edge they take in its tail.", "The empty d shell of Sr is projected on for the shares, and not for the counts.", "The d shell of Sr is wide enough to take in part of the neighbours' states, so its weight at the Fermi level can be too high.", "These states are calculated without spin–orbit coupling, which would split Au 5d."], "caution": "Some of these results are doubtful; see the notes after them.", "structure": {"cell": {"a": 9.087, "c": 4.519}, "sites": [["Sr", "2c", "1/3", "2/3", 0.25], ["Mg", "6h", 0.2796, 0.0396, 0.25], ["Au", "6h", 0.4312, 0.3836, 0.25]], "relaxed_in": "r²SCAN", "starting_structure": "a calculated one from the Alexandria database"}, "values": {"filled_shells": {"Au 5d": {"electrons_per_atom": 9.8, "centre_eV": -4.87, "lower_mark_eV": -5.8, "upper_mark_eV": -4.0}}, "states_at_the_fermi_level_per_eV_per_atom": 0.28, "mean_states_per_eV_per_atom_in_ranges_from_the_fermi_level": {"−1.5 to 0 eV": 0.34, "−0.3 to 0 eV": 0.32, "0 to 0.3 eV": 0.28, "0 to 1.5 eV": 0.39}, "shares_at_the_fermi_level_percent": {"Sr 4d": 18, "Au 5d": 5, "the rest": 77}, "states_at_the_fermi_level_per_eV_per_atom_of_its_element": {"Sr 4d": 0.36, "Au 5d": 0.033}}, "ground_state": {"method": "r²SCAN", "program": "our DFT code", "energy_above_hull_meV_per_atom": 80, "magnetic_order": "none"}, "notes_on_the_results": {"notes": ["Within 1.5 eV of the Fermi level the density of states, per eV and atom and averaged over about 0.1 eV, is highest (0.57) at +1.25 eV. Within 1.5 eV of the Fermi level it is lowest (0.22) at −0.80 eV.", "The rest of the states lies in shells that aren't named, such as most elements' outer s, or in no orbital, as between the atoms. At the Fermi level it is so large that the named shells are a poor description. Most metals' empty p shells aren't projected on, so their neighbours' counts and shares take in part of that weight."]}, "run_times": {"this_property": ["Our DFT code, r²SCAN single point with density of states, 2 runs (14 atoms, 200 k-points, 1,215-point k-mesh for the density of states): 35 to 38 s each on 16 vCPUs (Intel Xeon).", "Of these, the runs added for the analysis of the shells (methods run: r²SCAN) used 10 vCPU-minutes.", "Of these, the runs added for the analysis of the Fermi level (methods run: r²SCAN) used 9.3 vCPU-minutes.", "A calculation may also rest on runs that weren't added for it."]}}